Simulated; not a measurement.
{"formula": "Ru4Al3B2", "space_group": "P4/mmm", "property": "a calculation that gave no result", "of": {"calculation": "a search for hops in a learned potential", "settings": {"ion": "Ru", "by": "vacancy"}}, "method": {"name": "a search for hops in a learned potential, for the crystal as relaxed in r²SCAN", "program": "UPET 0.3.1, and the DFT code"}, "structure": {"cell": {"a": 8.484, "c": 2.926}, "sites": [["Ru", "4j", 0.3239, 0.3239, 0], ["Ru", "4l", 0.2551, 0, 0], ["Al", "1b", 0, 0, 0.5], ["Al", "1d", 0.5, 0.5, 0.5], ["Al", "4o", 0.1536, 0.5, 0.5], ["B", "4k", 0.1942, 0.1942, 0.5]], "relaxed_in": "r²SCAN", "starting_structure": "a calculated one from the Materials Project"}, "ground_state": {"method": "r²SCAN", "program": "dft", "energy_above_hull_meV_per_atom": 0, "magnetic_order": "none"}, "notes_on_the_results": {"notes": ["No barrier is given for Ru by vacancies, since the lowest path that was found between Ru's own sites needs a hop of 2.93 Å, while Al's lie 2.54 Å from them, so that a cycle of jumps through those, which isn't tried, may be lower. So DFT had no sound path to calculate. The search ran in the learned potential PET-MAD, in a supercell of 72 atoms that repeats every 10.3 Å, with the crystal's lattice held. The vacancy and its saddles were then relaxed again in a cell of 288 atoms (16.8 Å), whose energies are given. The vacancy is lowest at Ru1. It is 0.60 eV higher at Ru2. Energies are counted from the vacancy's lowest form. The vacancy's lowest hops are one from Ru1 to Ru2, of 2.81 Å in the ab plane, with its saddle at 2.63 eV; one from Ru2 to Ru2, of 2.93 Å along c, at 2.76 eV; one from Ru1 to Ru1, of 2.93 Å along c, at 3.27 eV; one from Ru1 to Ru1, of 2.99 Å along a, at 3.45 eV. Of 11 candidate hops, 4 were followed to a saddle. The search dropped 7 of the 11 beforehand, for lying over about 5 eV halfway or for sliding to another resting place. As the potential relaxes them, without DFT, the hops that it followed to a saddle cross the crystal along c at 2.76 eV, which fails a check and may be far off. That figure doesn't count as a value. Every barrier, place, length and energy here, but the perfect crystal's, comes from structures that the learned potential relaxed and DFT didn't. Within one search, any second potential only recalculates the energies, with no atom moved, and its figures aren't given here."]}, "run_times": {"this_calculation": ["The learned potential PET-MAD, relaxations and nudged elastic bands for a vacancy's hops, then single points of the smaller cell in PET-OMat (71 atoms, at least 4 paths, minima and saddles relaxed again with 287 atoms): 17 min on 16 vCPUs (AMD EPYC)."]}}